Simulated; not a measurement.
{"formula": "C5H7NO5S", "space_group": "P2_1/c", "property": "electric field gradients and quadrupole couplings", "method": {"name": "r²SCAN+rVV10", "program": "dft", "known_error": "In our tests on 74 crystals, 83 quadrupole couplings of various elements lay typically 10% from the measured ones, and within 25% four times in five, though small ones can be far off."}, "notes": ["The gradients are for atoms at rest. Vzz is the tensor's principal value of largest size. A coupling is the size of eQVzz/h, for the isotope's tabulated quadrupole moment Q (Stone, IAEA, INDC(NDS)-0833, 2021). A site's number counts its element's sites in the structure's order.", "Our tests had no ²H, and no ¹⁴N in a molecule. Where water or a CH₃, NH₃ or NH₄ group turns, a measured coupling is an average, and can be far smaller.", "The remaining notes are on the crystal's structure and ground state.", "In a crystal of molecules, the gap in r²SCAN+rVV10 was typically 35 to 45% narrower than by G₀W₀ in our tests."], "caution": "Some of these results are doubtful; see the notes after them.", "values": {"sites": {"C1": {"Vzz_1e21_V_per_m2": 3.86, "asymmetry": 0.93}, "C2": {"Vzz_1e21_V_per_m2": -1.13, "asymmetry": 0.99}, "C3": {"Vzz_1e21_V_per_m2": 2.83, "asymmetry": 0.12}, "C4": {"Vzz_1e21_V_per_m2": 1.19, "asymmetry": 0.9}, "C5": {"Vzz_1e21_V_per_m2": 3.85, "asymmetry": 0.92}, "H1": {"Vzz_1e21_V_per_m2": 2.7, "asymmetry": 0.05, "isotope": "2H", "quadrupole_coupling_size_MHz": 0.187, "highest_NQR_line_MHz": 0.142}, "H2": {"Vzz_1e21_V_per_m2": 2.79, "asymmetry": 0.03, "isotope": "2H", "quadrupole_coupling_size_MHz": 0.193, "highest_NQR_line_MHz": 0.146}, "H3": {"Vzz_1e21_V_per_m2": 2.74, "asymmetry": 0.03, "isotope": "2H", "quadrupole_coupling_size_MHz": 0.19, "highest_NQR_line_MHz": 0.144}, "H4": {"Vzz_1e21_V_per_m2": 2.6, "asymmetry": 0.05, "isotope": "2H", "quadrupole_coupling_size_MHz": 0.18, "highest_NQR_line_MHz": 0.137}, "H5": {"Vzz_1e21_V_per_m2": 2.72, "asymmetry": 0.04, "isotope": "2H", "quadrupole_coupling_size_MHz": 0.188, "highest_NQR_line_MHz": 0.143}, "H6": {"Vzz_1e21_V_per_m2": 2.69, "asymmetry": 0.02, "isotope": "2H", "quadrupole_coupling_size_MHz": 0.186, "highest_NQR_line_MHz": 0.14}, "H7": {"Vzz_1e21_V_per_m2": 2.89, "asymmetry": 0.04, "isotope": "2H", "quadrupole_coupling_size_MHz": 0.2, "highest_NQR_line_MHz": 0.152}, "O1": {"Vzz_1e21_V_per_m2": -14.8, "asymmetry": 0.03, "isotope": "17O", "quadrupole_coupling_size_MHz": 9.13, "highest_NQR_line_MHz": 2.74}, "O2": {"Vzz_1e21_V_per_m2": 22.0, "asymmetry": 0.92, "isotope": "17O", "quadrupole_coupling_size_MHz": 13.6, "highest_NQR_line_MHz": 3.65}, "O3": {"Vzz_1e21_V_per_m2": 11.5, "asymmetry": 0.22, "isotope": "17O", "quadrupole_coupling_size_MHz": 7.11, "highest_NQR_line_MHz": 2.11}, "O4": {"Vzz_1e21_V_per_m2": -14.8, "asymmetry": 0.05, "isotope": "17O", "quadrupole_coupling_size_MHz": 9.16, "highest_NQR_line_MHz": 2.75}, "O5": {"Vzz_1e21_V_per_m2": 11.2, "asymmetry": 0.3, "isotope": "17O", "quadrupole_coupling_size_MHz": 6.92, "highest_NQR_line_MHz": 2.04}, "N": {"Vzz_1e21_V_per_m2": 12.0, "asymmetry": 0.86, "Vzz_axis": "towards a neighbouring O", "isotope": "14N", "quadrupole_coupling_size_MHz": 5.93, "highest_NQR_line_MHz": 5.72}, "S": {"Vzz_1e21_V_per_m2": 8.99, "asymmetry": 0.21, "isotope": "33S", "quadrupole_coupling_size_MHz": 15.1, "highest_NQR_line_MHz": 7.6}}}, "structure": {"cell": {"a": 8.031, "b": 5.339, "c": 17.304, "beta": 95.26}, "sites": [["C", "4e", 0.1548, 0.0516, 0.2392], ["C", "4e", 0.2304, 0.0331, 0.3217], ["C", "4e", 0.2417, 0.2168, 0.052], ["C", "4e", 0.313, 0.7253, 0.8281], ["C", "4e", 0.3183, 0.6833, 0.2464], ["H", "4e", 0.1085, 0.2498, 0.0386], ["H", "4e", 0.1331, 0.0596, 0.3608], ["H", "4e", 0.2354, 0.6419, 0.3566], ["H", "4e", 0.286, 0.2017, 0.608], ["H", "4e", 0.3145, 0.2131, 0.5063], ["H", "4e", 0.3229, 0.1828, 0.3309], ["H", "4e", 0.4372, 0.7262, 0.8585], ["O", "4e", 0.0552, 0.1972, 0.2084], ["O", "4e", 0.1642, 0.704, 0.6252], ["O", "4e", 0.1865, 0.7275, 0.4894], ["O", "4e", 0.378, 0.4943, 0.2224], ["O", "4e", 0.4478, 0.6624, 0.5759], ["N", "4e", 0.2295, 0.6402, 0.6993], ["S", "4e", 0.2753, 0.6071, 0.5546]], "relaxed_in": "r²SCAN+rVV10", "starting_structure": "a measured one from the Crystallography Open Database"}, "ground_state": {"method": "r²SCAN+rVV10", "program": "dft", "energy_above_hull_meV_per_atom": 295, "magnetic_order": "none"}, "notes_on_the_results": {"notes": ["By Löwdin's projections, N's p orbital along the axis of Vzz holds 0.92 electrons, and the two across it 1.40 each on average. These counts move charge from anions to cations, so they compare only between sites with like neighbours, and to about 0.03 electron. In our tests such counts followed large changes of a gradient, but not always those of about 10%.", "Where the asymmetry is near 1, Vzz's sign and axis say little.", "The remaining notes are on the crystal's structure and ground state.", "Another structure of this formula, in space group P2_1/c too, made of separate C₅H₆ON and HSO₄ groups, lies 139 meV per atom below the crystal."]}, "run_times": {"this_property": ["r²SCAN+rVV10 single point with electric field gradients (76 atoms, 60 k-points): 37 s on 16 vCPUs (Intel Xeon).", "r²SCAN+rVV10 single point (76 atoms, 60 k-points): 73 s on 16 vCPUs (Intel Xeon).", "Together these used 29 vCPU-minutes."]}}